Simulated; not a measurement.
{"film": "amorphous In–Si oxide (In:Si = 14:1)", "defect": "one added H", "series": "Added H atoms in amorphous In–Si oxide (In:Si = 14:1), from site to site", "method": "Plane-wave PAW DFT in our DFT code, at the one k-point (¼, ¼, ¼) and at the film's own fixed lattice. r²SCAN found the structures, with the middle of a smooth cutoff at 330 eV in the searches and then at 540 eV. HSE06, DD-PBE0 and HISS are single points at those structures, at 510 eV. DD-PBE0 has 1/ε∞ = 0.252 of exact exchange, by the film's calculated ε∞, and HISS is a double range-separated hybrid. An even number of electrons was relaxed without spin, and then tested for a lower magnetic state in r²SCAN, but in the hybrids only at saddles with a narrow gap. \"HSE06, relaxed\" is no single point, but has each structure converged again in HSE06. At each charge DFT relaxed starting structures about the site, and for a full shell that stayed there a learned potential proposed more. The lowest form at the site was taken, which needn't be the lowest in the cell. Where hops were searched, it then settled, step by step, into any lower minimum that it reaches with its electrons kept, either over less than 0.2 eV or, if that minimum is no hop away, by a way no higher than its lowest hop. Values are for the settled form unless they say otherwise. H was searched throughout one sphere, of radius 3.5 Å about an O, so its forms lie at different places. At +1 it's a hydroxyl. At −1 it was searched as H⁻ on metal, and separately as a hydroxyl beside two electrons that metals trap within 4.2 Å of the H, and a level takes the lower of those in each method unless it says otherwise. That second search mostly began by drawing two metals together as the O between them made way, or by making room for a lone pair on any Sn, Sb or Ge. It had no learned potential, hops or settling, so how fast its form arises is unknown, and charge 0 wasn't started from it. A hop moves an O or H by over 1.5 Å to another site, or changes what an H is bonded to. It keeps any trapped electrons at every minimum and saddle on its way, and in r²SCAN has a barrier back of at least 0.15 eV. Its barrier is r²SCAN's highest saddle over the start, with no zero-point energy or correction for images. Where it has several, those within 0.1 eV of that one were tested too, and some lower ones, as where its prefactor is large. Its rate adds the waiting time over any of them that lengthens the wait by a quarter or more in some method. An untested one may still be the slowest. A rate is along that one way, and counts no time in any minimum but the start. A hop's end may fall further. A single hop may be undone, so these aren't the activation energies of diffusion. Climbing-image nudged elastic bands (NEBs) ran towards the likeliest neighbouring minima. A saddle was sought at each hump, and any that converged was relaxed down both sides, until saddles, or NEBs with no hump, joined the two ends, or a few rounds had run. The lowest hops found are given, with each sort of end in turn. Rates are from harmonic transition-state theory with quantum modes and no thermal expansion, times Skodje and Truhlar's tunnelling factor for a parabolic barrier. A prefactor is one saddle's rate divided by exp(−barrier/kT), so it includes the zero-point energy, which the barrier leaves out. Every method's rate has r²SCAN's prefactor, in which any other mode within 15 cm⁻¹ of zero counts as 15. The modes are the whole cell's, at the lower cutoff. Structures and charges are r²SCAN's. A metal counts as bonded to O and to H within 2.65 and 2.45 Å for In and 2.15 and 1.95 Å for Si. A bond to O is broken or made if it passes that by 0.15 Å on both sides. Coordinates are in Å from the O, the vacant site, the H or the middle of two H.", "film's_making": "The film is modelled by 6 cubic and periodic cells of 152 atoms, with no surface and no hydrogen of their own. They're fully oxidised (In at +3, Si at +4), so no cation dopes them, and they have no carriers. A learned potential cooled each from a melt, at 30 K/ps from 1,900 to 700 K, at no pressure. Its cations began mixed at random, and cells so small can't show whether they would separate. 1 more of this film's cells was dropped for beginning to crystallise. r²SCAN relaxed the cells to zero pressure, though a cube keeps a shear stress, mostly of 1 to 2 GPa, and aged them: it put a vacancy (neutral, and +2) or a proton at each O, or a hydride beside each metal atom, relaxed, undid that and relaxed again, and kept forms that were over 0.04 eV lower with no O–O or metal–metal bond. A wider search can still find lower ones. A sputtered or ALD film isn't made so, and its structure may differ.", "known_errors": "A random sample of defects was repeated, across some tens of amorphous oxides of In or Sn with various other cations. At the same structures, 55 r²SCAN barriers differed in VASP by 0.04 eV (root mean square; 5% of their mean). Against the RPA at the same structures, 227 barriers differed by 14% of their mean in r²SCAN, 8% in HSE06, 7% in DD-PBE0 and 18% in HISS (root mean squares). On average r²SCAN's were 7% lower, and HISS's 7% higher. The following tests are of the same methods in amorphous In–Ga–Zn oxides, and not in this film. At 34 sites r²SCAN's search was repeated with twice the effort and another seed. Of their 50 lowest barriers, 37 stayed within 0.05 eV. The rest moved by a median of 24%, and three several-fold, mostly as the defect began in another form. At the full cutoff and with opposite finite differences, 12 hops' r²SCAN prefactors moved by 0.08 of a decade (root mean square; 20%), but the harmonic approximation itself wasn't tested. Converged again in cells eight times as large, in r²SCAN at the lower cutoff, 61 barriers moved by 0.10 eV (root mean square; 12% of their mean), and most where the defect rearranges the film widely. Nine more had saddles whose filled level lay over r²SCAN's conduction edge or within 0.3 eV of it, and at least four of those ionised. Even with their electrons kept at the defect, the nine fell by 25% on average (17% in HSE06 at those structures), and two by over 75%. ", "lab_check": "Nothing that this method gives for defects in this film has been checked against measurements. Against six measured amorphous oxides with Sn or Mg, HSE06's gaps were on average 31% too narrow, and HISS's and DD-PBE0's 12 and 15% off (root mean squares). What follows is of the same method in oxides of In, Ga and Zn alone. We found no measurement of single hops in a film, or of H⁻'s, so only H⁺'s long-range diffusion was tested. For H⁺ in crystalline In₂O₃, HSE06's diffusivity at 450 °C was 6 times the measured one, within our bar of 30 times, but its activation energy was 44% (0.21 eV) too high, which misses our bar of 25%. In amorphous InGaZnO₄, HSE06's diffusivity (a geometric mean of eight cells) was off from four measured ones by a factor of 12 (from the logarithms' root mean square), within the bar of 30, being about 12 times too low at 100 °C and 19 times too high at 400. Its activation energy was 54% (0.44 eV) over the slope through those four, which misses the bar of 25%, and the other methods' were 46 to 68% over. The search was widened after the first comparison, in which HSE06 had a factor of 14 and 61%. The four are from one study, by way of a later paper's figure, of films rich in H whose ratio we took to be 1:1:1, and don't lie on one line: deuterium's slope up to 200 °C is 0.89 eV, and H's from 300 °C is 1.29. In crystalline ZnO, where we set no bar as measured slopes disagree, HSE06's diffusivity at 300 °C was about 85 times two measured ones, which traps may lower. Models of films' anneals and transistors' drift that were built on like calculations have missed their tests against measurements.", "cell": {"atoms": "In56 Si4 O92", "side_Å": 12.58, "film's_density_g/cm³": 6.66}, "site": "cell 4, site 97, an O that was chosen at random, apart from its cell's others", "charges": [{"charge": "+1", "start": {"hydrogen_is": "a hydroxyl", "hydrogen": [{"nearest_O_Å": 0.99, "next_O_Å": 1.92, "between_those_O_Å": 2.89, "nearest_O's_metals": "In at 2.20 Å (5 O), In at 2.21 Å (6 O), In at 2.27 Å (6 O)", "Bader_charge_e": 0.6}]}, "search": "30 relaxations at neighbouring places, 46 NEBs and 48 saddles", "hops": [{"hop": "the proton moves to another O", "saddles_on_the_way": 1, "H_moves_Å": [0.82], "film's_change": {"furthest_move": "In by 0.28 Å", "bonds_broken": "1 In–O"}, "saddle": {"its_unstable_mode_moves_most": "H", "hydrogen": [{"nearest_O_Å": 1.223, "next_O_Å": 1.25, "between_those_O_Å": 2.48, "nearest_O's_metals": "In at 2.13 Å (5 O), In at 2.15 Å (6 O), In at 2.20 Å (6 O)", "Bader_charge_e": 0.61}], "atoms_within_3.5_Å_of_the_moving_H_xyz": "H 0.00 0.00 0.00; O 1.02 -0.50 0.44; O -1.04 0.56 -0.41; O 1.32 2.13 0.73; In -1.90 -1.23 -1.31; In 1.09 0.51 2.34; O -0.89 -0.36 2.46; O -0.74 -2.55 -0.09; In 2.61 0.77 -0.37; O 1.65 0.41 -2.17; In -0.55 2.69 -0.31; In 1.36 -2.50 -0.22; In -2.47 0.73 1.44; O -1.45 2.54 1.54; In -1.28 -2.45 1.92; O -0.70 -1.30 -3.08", "imaginary_wavenumber_cm⁻¹": 953}, "end": {"hydrogen_is": "a hydroxyl", "hydrogen": [{"nearest_O_Å": 1.005, "next_O_Å": 1.74, "between_those_O_Å": 2.74, "nearest_O's_metals": "In at 2.22 Å (6 O), In at 2.23 Å (5 O), In at 2.43 Å (6 O)", "Bader_charge_e": 0.61}]}, "end_over_the_start_eV": {"r²SCAN": 0.01, "HSE06": -0.01, "DD-PBE0": -0.01, "HISS": 0.0, "HSE06, relaxed": -0.02}, "barrier_eV": {"r²SCAN": 0.17, "HSE06": 0.18, "DD-PBE0": 0.19, "HISS": 0.26, "HSE06, relaxed": 0.18}, "barrier's_range_across_methods": {"eV": 0.08, "percent_of_their_mean": 43}, "zero-point_change_eV": -0.12, "rates": {"100 °C": {"prefactor_THz": 220.0, "log10_of_the_rate_per_second": {"DD-PBE0": 11.8, "HISS": 10.9}, "range_in_decades": 0.9, "H's_rate_over_D's": 3.4}, "250 °C": {"prefactor_THz": 75.0, "log10_of_the_rate_per_second": {"HISS": 11.4}, "H's_rate_over_D's": 2.5}, "400 °C": {"prefactor_THz": 43.0, "log10_of_the_rate_per_second": {"HISS": 11.7}, "H's_rate_over_D's": 2.1}}, "notes": ["No rate is given where the highest saddle counted, with its zero-point energy, is under 2kT, or where it would pass kT/h, as the theory then fails."]}, {"hop": "the proton moves to another O", "saddles_on_the_way": 2, "H_moves_Å": [1.76], "film's_change": {"furthest_move": "O by 1.12 Å", "move_over_0.5_Å": "1 O", "bonds_broken": "3 In–O", "bonds_made": "4 In–O"}, "saddle": {"its_unstable_mode_moves_most": "H", "hydrogen": [{"nearest_O_Å": 1.141, "next_O_Å": 1.32, "between_those_O_Å": 2.4, "nearest_O's_metals": "In at 2.12 Å (6 O), In at 2.12 Å (6 O), In at 2.16 Å (6 O)", "Bader_charge_e": 0.61}], "atoms_within_3.5_Å_of_the_moving_H_xyz": "H 0.00 0.00 0.00; O 0.42 0.47 -0.95; O 0.11 -0.41 1.26; In 1.75 1.13 0.61; In 0.14 -2.48 0.78; O 2.59 -0.87 0.08; In 1.66 -0.87 -2.03; In -0.94 1.51 -2.21; O -2.44 1.39 -0.51; O 0.23 2.37 1.58; O -1.77 -1.00 -2.18; O -1.94 -2.23 0.77; In -2.98 -0.79 -0.41; O 0.64 -2.82 -1.24; In -0.06 0.74 3.07", "imaginary_wavenumber_cm⁻¹": 708}, "end": {"hydrogen_is": "a hydroxyl", "hydrogen": [{"nearest_O_Å": 0.971, "next_O_Å": 2.34, "between_those_O_Å": 2.85, "nearest_O's_metals": "In at 2.17 Å (6 O), In at 2.19 Å (6 O), In at 2.27 Å (6 O)", "Bader_charge_e": 0.59}]}, "end_over_the_start_eV": {"r²SCAN": 0.44, "HSE06": 0.32, "DD-PBE0": 0.32, "HISS": 0.27, "HSE06, relaxed": 0.31}, "barrier_eV": {"r²SCAN": 0.63, "HSE06": 0.59, "DD-PBE0": 0.6, "HISS": 0.64, "HSE06, relaxed": 0.59}, "barrier's_range_across_methods": {"eV": 0.05, "percent_of_their_mean": 8}, "zero-point_change_eV": -0.1, "rates": {"100 °C": {"prefactor_THz": 16.0, "log10_of_the_rate_per_second": {"r²SCAN": 4.7, "HSE06": 5.2, "DD-PBE0": 5.1, "HISS": 4.6, "HSE06, relaxed": 5.3}, "range_in_decades": 0.7, "H's_rate_over_D's": 3.7}, "250 °C": {"prefactor_THz": 5.7, "log10_of_the_rate_per_second": {"r²SCAN": 6.7, "HSE06": 7.1, "DD-PBE0": 7.0, "HISS": 6.6, "HSE06, relaxed": 7.1}, "range_in_decades": 0.5, "H's_rate_over_D's": 2.6}, "400 °C": {"prefactor_THz": 3.4, "log10_of_the_rate_per_second": {"r²SCAN": 7.8, "HSE06": 8.1, "DD-PBE0": 8.1, "HISS": 7.8, "HSE06, relaxed": 8.1}, "range_in_decades": 0.4, "H's_rate_over_D's": 2.1}}}, {"hop": "the proton moves to another O", "saddles_on_the_way": 4, "at_the_highest": "H turns on its O", "H_moves_Å": [2.82], "film's_change": {"furthest_move": "O by 1.02 Å", "move_over_0.5_Å": "2 O and 1 In", "bonds_broken": "5 In–O", "bonds_made": "6 In–O"}, "saddle": {"its_unstable_mode_moves_most": "H", "hydrogen": [{"nearest_O_Å": 0.968, "next_O_Å": 2.08, "between_those_O_Å": 2.88, "nearest_O's_metals": "In at 2.17 Å (5 O), In at 2.18 Å (6 O)", "Bader_charge_e": 0.56}], "atoms_within_3.5_Å_of_the_moving_H_xyz": "H 0.00 0.00 0.00; O -0.48 -0.27 0.79; O 1.92 -0.19 -0.78; O -0.15 1.10 -1.85; In 1.09 1.95 -0.45; In -0.69 -2.23 -0.13; In -0.65 1.36 2.23; O 1.69 1.36 1.66; O -0.47 2.92 0.67; O 0.99 -2.67 1.14; In 0.97 -0.23 -2.95; O -0.06 -2.27 -2.14; O -2.68 -1.66 -0.19; In 3.03 -0.33 1.17", "imaginary_wavenumber_cm⁻¹": 622}, "end": {"hydrogen_is": "a hydroxyl", "hydrogen": [{"nearest_O_Å": 1.012, "next_O_Å": 1.59, "between_those_O_Å": 2.6, "nearest_O's_metals": "In at 2.08 Å (5 O), In at 2.21 Å (7 O)", "Bader_charge_e": 0.6}]}, "end_over_the_start_eV": {"r²SCAN": 0.46, "HSE06": 0.37, "DD-PBE0": 0.38, "HISS": 0.4, "HSE06, relaxed": 0.36}, "barrier_eV": {"r²SCAN": 0.65, "HSE06": 0.62, "DD-PBE0": 0.62, "HISS": 0.63, "HSE06, relaxed": 0.61}, "barrier's_range_across_methods": {"eV": 0.05, "percent_of_their_mean": 8}, "zero-point_change_eV": -0.01, "other_saddles_that_slow_it": [{"over_r²SCAN's_highest_eV": {"r²SCAN": -0.08, "HSE06": -0.12, "DD-PBE0": -0.12, "HISS": -0.09}, "imaginary_wavenumber_cm⁻¹": 720, "zero-point_change_eV": -0.08, "prefactor_THz": {"100 °C": 4.8, "250 °C": 1.9, "400 °C": 1.2}}], "rates": {"100 °C": {"prefactor_THz": 3.1, "log10_of_the_rate_per_second": {"r²SCAN": 3.6, "HSE06": 4.2, "DD-PBE0": 4.1, "HISS": 4.0, "HSE06, relaxed": 4.3}, "range_in_decades": 0.7, "H's_rate_over_D's": 1.6}, "250 °C": {"prefactor_THz": 3.0, "log10_of_the_rate_per_second": {"r²SCAN": 6.1, "HSE06": 6.5, "DD-PBE0": 6.5, "HISS": 6.4, "HSE06, relaxed": 6.6}, "range_in_decades": 0.5, "H's_rate_over_D's": 1.6}, "400 °C": {"prefactor_THz": 3.0, "log10_of_the_rate_per_second": {"r²SCAN": 7.4, "HSE06": 7.8, "DD-PBE0": 7.7, "HISS": 7.6, "HSE06, relaxed": 7.8}, "range_in_decades": 0.5, "H's_rate_over_D's": 1.7}}, "notes": ["Its rates, and H's over D's (in r²SCAN), count the other saddle given too, while the barrier and the prefactor beside them are those of r²SCAN's highest alone. A height over it is from single points at both saddles, as the search left them, with spin tested only at a narrow gap. Relaxed HSE06 takes HSE06's."]}], "notes": ["The search ended while the defect was still finding lower forms, so few of this one's hops were tried."]}, {"charge": "−1", "start": {"hydrogen_is": "H on metal", "hydrogen": [{"nearest_O_Å": 2.311, "its_metals": "In at 1.86 Å (6 O), In at 1.90 Å (5 O)", "Bader_charge_e": -0.43}]}, "search": "42 relaxations at neighbouring places, 13 NEBs and 23 saddles", "ionising": "It can give electrons to the conduction band, as it becomes a hydroxyl. In r²SCAN the lowest such way found has its top 0.74 eV over the start. That is only an upper bound, and has no rate, since the band lies well over its true edge at this k-point.", "hops": [{"hop": "H moves among the metals", "saddles_on_the_way": 1, "H_moves_Å": [2.46], "film's_change": {"furthest_move": "O by 1.00 Å", "move_over_0.5_Å": "1 O", "bonds_broken": "1 In–O", "bonds_made": "1 In–O"}, "saddle": {"its_unstable_mode_moves_most": "H", "hydrogen": [{"nearest_O_Å": 2.282, "its_metals": "In at 1.82 Å (5 O), In at 2.41 Å (6 O)", "Bader_charge_e": -0.38}], "atoms_within_3.5_Å_of_the_moving_H_xyz": "H 0.00 0.00 0.00; In 1.71 0.37 -0.51; O -1.21 -1.92 0.24; O 0.59 2.27 0.19; In -0.91 1.81 -1.31; O 0.79 0.56 -2.48; O -0.53 -0.43 2.58; O 2.07 -1.66 -0.73; Si -1.48 -1.51 1.82; O -2.67 0.68 -0.88; In 0.83 -3.11 0.00; In 1.76 -0.42 2.78; O 3.09 0.42 1.20", "imaginary_wavenumber_cm⁻¹": 199}, "end": {"hydrogen_is": "H on metal", "hydrogen": [{"nearest_O_Å": 2.479, "its_metals": "In at 1.84 Å (5 O), In at 2.00 Å (5 O)", "Bader_charge_e": -0.4}]}, "end_over_the_start_eV": {"r²SCAN": 0.35, "HSE06": 0.31, "DD-PBE0": 0.31, "HISS": 0.25, "HSE06, relaxed": 0.31}, "barrier_eV": {"r²SCAN": 0.55, "HSE06": 0.57, "DD-PBE0": 0.57, "HISS": 0.61, "HSE06, relaxed": 0.57}, "barrier's_range_across_methods": {"eV": 0.06, "percent_of_their_mean": 10}, "zero-point_change_eV": -0.05, "rates": {"100 °C": {"prefactor_THz": 60.0, "log10_of_the_rate_per_second": {"r²SCAN": 6.3, "HSE06": 6.0, "DD-PBE0": 6.0, "HISS": 5.5, "HSE06, relaxed": 6.1}, "range_in_decades": 0.8, "H's_rate_over_D's": 1.5}, "250 °C": {"prefactor_THz": 48.0, "log10_of_the_rate_per_second": {"r²SCAN": 8.3, "HSE06": 8.2, "DD-PBE0": 8.2, "HISS": 7.8, "HSE06, relaxed": 8.2}, "range_in_decades": 0.6, "H's_rate_over_D's": 1.3}, "400 °C": {"prefactor_THz": 43.0, "log10_of_the_rate_per_second": {"r²SCAN": 9.5, "HSE06": 9.3, "DD-PBE0": 9.4, "HISS": 9.0, "HSE06, relaxed": 9.4}, "range_in_decades": 0.4, "H's_rate_over_D's": 1.3}}}]}], "note_on_the_runs": "A run of rough relaxations has up to four, with the time of all and the steps of the longest.", "run_times": ["rough r²SCAN relaxations of a search, in our DFT code, 20 runs (153 atoms): 146 to 837 s each on 4 vCPUs (AMD EPYC, Intel Xeon).", "rough r²SCAN bands, with their saddles and descents, in our DFT code, 59 runs (153 atoms): 173 to 3,801 s each on 4 vCPUs (AMD EPYC, Intel Xeon).", "r²SCAN saddle search and single point, in our DFT code, 5 runs (153 atoms): 177 to 367 s each on 8 vCPUs (AMD EPYC, Intel Xeon).", "single points in HSE06, DD-PBE0, HISS, with the search for lower states, in our DFT code, 6 runs (153 atoms): 35 to 50 s each on one H100.", "HSE06 saddle search and single point, in our DFT code, 2 runs (153 atoms): 30 to 41 s each on one H100.", "r²SCAN relaxation and single point, in our DFT code, 4 runs (153 atoms): 154 to 321 s each on 8 vCPUs (AMD EPYC, Intel Xeon).", "HSE06 relaxation and single point, in our DFT code, 2 runs (153 atoms): 28 to 34 s each on one H100.", "the whole cell's rough r²SCAN force constants, by finite differences, in our DFT code, 7 runs (153 atoms): 134 to 161 s each on one H100.", "HSE06 relaxation and single point, in our DFT code, 2 runs (153 atoms): 463 to 1,634 s each on 16 vCPUs (Intel Xeon).", "single points in HSE06, DD-PBE0, HISS, with the search for lower states, in our DFT code, 2 runs (153 atoms): 662 to 1,453 s each on 16 vCPUs (AMD EPYC, Intel Xeon).", "HSE06 saddle search and single point, in our DFT code, 2 runs (153 atoms): 581 to 623 s each on 16 vCPUs (AMD EPYC).", "single points in r²SCAN, HSE06, DD-PBE0, HISS, with the search for lower states, in our DFT code, 2 runs (153 atoms): 37 to 38 s each on one H100."]}